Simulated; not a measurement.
{"formula": "C6H4AgN5", "space_group": "P-1", "property": "Seebeck coefficient against doping and temperature", "of": {"carriers": "electrons"}, "method": {"name": "Boltzmann equation at a constant relaxation time, on HSE06's bands with spin–orbit coupling, as our own script fitted them to its levels and r²SCAN's", "program": "The DFT code and BoltzTraP2 26.3.1", "known_error": "In our only tests with gaps over 1 eV in r²SCAN, on three oxides and TiCoSb, whose gaps reach 2.2 eV, it fell short of all 14 measured coefficients, typically by a third."}, "notes": ["BoltzTraP2 interpolated the bands from 189 k-points that symmetry leaves distinct, and misses further points near the edges by about 1 meV.", "Each mass is that of one parabolic band with as many electrons and the same conductivity or Seebeck coefficient.", "The values without an axis are for grains of all orientations side by side. In so low a symmetry the axes are the conductivity's principal ones, which are found anew at each doping and temperature.", "While one sign of carrier conducts, the coefficient depends on how the relaxation time changes with energy, and not on its length. The second set of values has scattering in proportion to the density of states, which in doped crystals missed measurements by more, nearly always falling short, and sometimes had the wrong sign.", "The highest power factor is sought among the dopings of 10¹⁷ to 10²¹ per cm³ that give the coefficient the carriers' own sign, and leave the Fermi level within 0.5 eV of the gap.", "Doping only moves the Fermi level in the static crystal's bands, which is crude at 10²¹ per cm³. Phonon drag and polarons are left out, and whether the crystal can be so doped or so heated isn't calculated.", "The remaining notes are on the crystal's structure and ground state.", "The gap in r²SCAN+rVV10 is typically 20 to 30% too narrow, by our tests."], "caution": "Some of these results are doubtful; see the notes after them.", "values": {"net_doping_per_cm3": [1e+18, 1e+19, 1e+20, 1e+21], "seebeck_coefficient_microvolt_per_K": {"300 K": [-700, -502, -305, -112], "600 K": [-745, -547, -348, -144], "900 K": [-768, -570, -371, -168]}, "seebeck_coefficient_with_scattering_by_density_of_states_microvolt_per_K": {"300 K": [-650, -451, -256, -84], "600 K": [-724, -526, -328, -132], "900 K": [-759, -560, -362, -163]}, "seebeck_coefficient_by_axis_microvolt_per_K": {"best conducting": {"300 K": [-701, -503, -306, -116], "600 K": [-748, -549, -351, -148], "900 K": [-767, -569, -370, -166]}, "second": {"300 K": [-698, -499, -302, -103], "600 K": [-735, -536, -337, -132], "900 K": [-757, -559, -360, -157]}, "third": {"300 K": [-701, -503, -306, -118], "600 K": [-755, -557, -358, -157], "900 K": [-792, -593, -395, -196]}}, "conductivity_over_relaxation_time_1e18_per_ohm_m_s": {"300 K": [0.0051, 0.051, 0.5, 3.9], "600 K": [0.003, 0.03, 0.3, 2.5], "900 K": [0.0021, 0.021, 0.21, 1.8]}, "conductivity_over_relaxation_time_by_axis_1e18_per_ohm_m_s": {"best conducting": {"300 K": [0.0089, 0.089, 0.86, 6.9], "600 K": [0.0054, 0.054, 0.53, 4.5], "900 K": [0.0037, 0.037, 0.37, 3.2]}, "second": {"300 K": [0.0046, 0.046, 0.45, 3.5], "600 K": [0.0026, 0.026, 0.26, 2.1], "900 K": [0.0017, 0.017, 0.17, 1.4]}, "third": {"300 K": [0.0018, 0.018, 0.18, 1.4], "600 K": [0.0011, 0.011, 0.11, 0.96], "900 K": [0.00084, 0.0084, 0.083, 0.74]}}, "fermi_level_above_the_conduction_band_bottom_eV": {"300 K": [-0.16, -0.1, -0.04, 0.04], "600 K": [-0.37, -0.25, -0.13, 0.0], "900 K": [-0.6, -0.42, -0.24, -0.04]}, "conductivity_mass_in_electron_masses": {"300 K": [5.5, 5.5, 5.7, 7.1], "600 K": [9.3, 9.3, 9.4, 11], "900 K": [14, 14, 14, 16]}, "seebeck_mass_in_electron_masses": {"300 K": [5.0, 5.0, 4.9, 4.1], "600 K": [3.5, 3.5, 3.5, 2.9], "900 K": [2.8, 2.8, 2.8, 2.4]}, "highest_power_factor_over_relaxation_time_1e10_W_per_m_K2_s": {"300 K": 6.5, "600 K": 5.9, "900 K": 5.2}, "doping_at_that_power_factor_per_cm3": {"300 K": 4e+20, "600 K": 5e+20, "900 K": 7e+20}, "seebeck_coefficient_at_that_power_factor_microvolt_per_K": {"300 K": -185, "600 K": -200, "900 K": -202}, "gap_of_these_bands_eV": 3.98}, "structure": {"cell": {"a": 6.23, "b": 7.463, "c": 7.937, "alpha": 77.89, "beta": 77.11, "gamma": 67.68}, "sites": [["Ag", "2i", 0.2204, 0.1534, 0.4001], ["C", "2i", 0.008, 0.2815, 0.9505], ["C", "2i", 0.1168, 0.5667, 0.1659], ["C", "2i", 0.12, 0.8022, 0.8978], ["C", "2i", 0.2237, 0.4579, 0.6633], ["C", "2i", 0.2516, 0.2236, 0.9207], ["C", "2i", 0.3616, 0.3111, 0.7734], ["N", "2i", 0.0123, 0.478, 0.3046], ["N", "2i", 0.0296, 0.9153, 0.7568], ["N", "2i", 0.2118, 0.9505, 0.6499], ["N", "2i", 0.3501, 0.7689, 0.8798], ["N", "2i", 0.4024, 0.8628, 0.724], ["H", "2i", 0.3074, 0.5098, 0.1412], ["H", "2i", 0.301, 0.5317, 0.547], ["H", "2i", 0.3521, 0.1131, 1.013], ["H", "2i", 0.4483, 0.7342, 0.2543]], "relaxed_in": "r²SCAN+rVV10", "starting_structure": "a measured one from the Crystallography Open Database"}, "ground_state": {"method": "r²SCAN+rVV10", "program": "dft", "energy_above_hull_meV_per_atom": 303, "magnetic_order": "none"}, "notes_on_the_results": {"notes": ["The electrons are so heavy that they may hop rather than move in bands, which the calculation assumes.", "The bands are r²SCAN's, corrected by a fit to HSE06's own levels at 49 k-points. Near the edges the fit misses a point that is left out of it by about 9 meV, on average.", "The bands have a gap of 3.98 eV, against a gap of 2.88 eV in r²SCAN with spin–orbit coupling.", "Within 0.3 eV of their bottom, the conduction bands have minima at a point near k = (−0.26, 0.03, 0.4) (2 valleys) and at the zone-boundary point k = (0.5, 0, 0.5) (one valley, 0.19 eV higher). Here k is in the reciprocal axes of the conventional cell. Valleys with a barrier of under 15 meV between them count as one.", "The remaining notes are on the crystal's structure and ground state.", "Its volume ends 7% smaller than in the measured structure from which it began. The calculation leaves out thermal and zero-point expansion."]}, "run_times": {"this_property": ["r²SCAN single point, 2 runs (32 atoms): 6 s (36 k-points) and 12 s (120 k-points) on 16 vCPUs (AMD EPYC).", "r²SCAN single point with band energies, 3 runs (32 atoms, 36 k-points): from 9 s (bands at 45 k-points) to 16 s (bands at 129 k-points) on 16 vCPUs (AMD EPYC), summing to 34 s.", "r²SCAN+SOC single point with band energies, 4 runs (32 atoms, 36 k-points): from 15 s (bands at 7 k-points) to 61 s (bands at 90 k-points) on 16 vCPUs (AMD EPYC), summing to 2.8 min.", "Gaussian-process model of a hybrid's correction to the bands, 4 runs: 1 to 2 s each on 4 vCPUs (Intel Xeon), summing to 6 s.", "HSE06+SOC single point with band energies, 3 runs (32 atoms, 12 k-points, light settings): from 2.2 min (bands at 18 k-points) to 2.4 min (bands at 12 k-points) on 16 vCPUs (AMD EPYC), summing to 6.8 min.", "BoltzTraP2, band interpolation and Boltzmann transport (32 atoms, 12 bands, 189 irreducible k-points): 4 s on 4 vCPUs (Intel Xeon).", "BoltzTraP2, band interpolation and search for valleys (32 atoms, 12 bands, 189 irreducible k-points): 2 s on 4 vCPUs (Intel Xeon).", "Together these used 2.8 vCPU-hours."]}}